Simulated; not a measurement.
{"series": "Selective deposition: a molecule's loss from a layer of OctPO₃H₂ [octylphosphonic acid] on each surface, by H₂O [water]", "what_changes": "the surface", "about": "These values are gathered from the members' own records, and the series may have further members that aren't given here. A pair of members is compared in the methods that have both. The methods disagree on it if two put it in opposite orders, each by more than any stated margin, and it's otherwise too close to tell if one is within that margin. Signs are counted likewise. A percentage is null where the mean size is within the margin. Agreement between methods doesn't show that they're right.", "quantities": [{"quantity": "the energy of the fastest reaction's top, from the reactants, in eV", "methods_and_checks": ["Each member is the first loss from one small, full layer, of a molecule from its better-held half (or of the nearest pairs, for a disulfide). A molecule's going back as it came is left out of the losses by heat. Which sorts were searched depends on what lies near those molecules, such as a proton of the face's, so a difference between members may be their packings' doing. A lower path, or another reaction altogether, may exist. Plane-wave PAW DFT on slabs in the DFT code. Learned potentials proposed the structures, r²SCAN+rVV10 converged them, and any other method is a single point on those. Energies have no zero-point terms. The fastest of the searched reactions is taken for each member, by transition-state theory at 250 °C and 10 Pa, so its sort can change along the series. No rate can exceed the gas's collisions with a site. A star marks what is bound to the surface, and an amorphous face is one small patch, whose sites may not be typical. A product can fall back until its by-product leaves, or until a further step uses it up, which is assumed to take a second. An H atom that splits off an arriving molecule on a metal is assumed not to return. This method's transition states missed our check against measurements: r²SCAN+rVV10 put 18 of 19, mostly of small molecules on silicon and metals, lower against the gas than experiments do, and was off by 0.38 eV on average (76% of their mean size, or 3.7 decades in a rate at 250 °C), and rev-vdW-DF2 by 0.30 eV (59%). A second check judged r²SCAN+rVV10's mean errors by pass marks that we fixed beforehand. Its measurements are mostly of small molecules, and its desorptions mostly of weakly bound ones, near 200 K. The 55 free-energy barriers to desorption from metals were 22% off, mostly too high, which passes, but is no better than guessing one value for all (rev-vdW-DF2 was 30% off, mostly too low, and misses). Without Au and Ag r²SCAN+rVV10's error is 32%, which would miss. The 31 on bare oxides and graphite were 18% off, which passes (rev-vdW-DF2 was 29% off, and misses). The 20 prefactors of desorption were 1.5 decades off, mostly too high, which only just passes, but is no better than guessing one value for all. The 16 free-energy barriers to a first reaction on metals were 26% off, mostly too low, which misses (rev-vdW-DF2 was 26% off, mostly too low, and misses). The 14 free-energy barriers to a layer's decomposition on metals were 51% off, mostly too high, which misses, and is no better than guessing one value for all (rev-vdW-DF2 was 50% off, and misses). The worst was four times too high, in a perfect layer that left its fragments no free site, and 3 more layers gave no value. The 10 chances that a precursor reacts at a collision were 4.2 decades off, too high in 8, which misses, and is no better than guessing one value for all (rev-vdW-DF2 was 4.0 decades off, too high in 8, and misses). About half of those references are our estimates from the dose that saturates a face, whereas the calculation is for its best site. The 12 chances that H₂ or CH₄ reacts at a collision with a metal were 1.6 decades off, too high in 12, which passes (rev-vdW-DF2 was 1.0 decades off, too high in 10, and passes). The 43 full layers' densities were 27% off, which misses. On metals the outcome was right for 42 of 43 molecules that react on heating, and 18 of 27 that leave whole, which misses. Another 5 of its slowest cases hadn't ended. No rate was checked for a precursor of Mo, Ru or Hf, on a native oxide, or for any precursor on a layer. These are calculated steps on ideal slabs, and no forecast of whether or where a film grows, even where the methods agree. A rule that we built on such steps called 22 of 50 published cases of selective deposition rightly (44%), where always saying “no selectivity” gets 25."], "members": [{"member": "amorphous SiO₂ with 4.1 OH per nm²", "note": "C₈H₁₈O₃P* + H₂O → OctPO₃H₂ + OH*. One of its bonds parts where no saddle was located, so its saddle is that of another stage. In r²SCAN+rVV10 its products lie 1.40 eV above that top, which can matter more to its rate. The layer is crowded, in that its weakest molecule gains 0.4 eV less than a lone one in r²SCAN+rVV10. Any one molecule's loss can relieve that, so a fast loss may only thin the layer.", "r²SCAN+rVV10": -0.34, "rev-vdW-DF2": -0.3, "optB88-vdW": -0.36, "HSE06-D3(BJ)": -0.23, "ωB97M-V": -0.36}, {"member": "amorphous Si₃N₄ with 4.3 NH₂ and 4.3 NH per nm²", "note": "C₈H₁₈O₃P* + H₂O → OctPO₃H₂ + OH*. In r²SCAN+rVV10 its products lie 0.95 eV above that top, which can matter more to its rate. The layer is crowded, in that its weakest molecule gains 0.5 eV less than a lone one in r²SCAN+rVV10. Any one molecule's loss can relieve that, so a fast loss may only thin the layer.", "r²SCAN+rVV10": 1.02, "rev-vdW-DF2": 0.98, "optB88-vdW": 1.02, "HSE06-D3(BJ)": 1.12, "ωB97M-V": 1.13}, {"member": "bare Cu(111)", "note": "C₈H₁₈O₃P* + H₂O → OctPO₃H₂ + OH*. A stretch of its way has no located saddle, and a higher one may lie there. Its top has no imaginary vibration among the atoms that were moved, so it's very flat, or needs more of the face to move. In r²SCAN+rVV10 its products lie 1.33 eV above that top, which can matter more to its rate. Its cell is the wider one. The face has rearranged under the bound molecule, in that 5 of its Cu–O bonds parted. The binding includes that, and no barrier to it was searched for. The layer is crowded, in that its weakest molecule gains 0.4 eV less than a lone one in r²SCAN+rVV10. Any one molecule's loss can relieve that, so a fast loss may only thin the layer. ", "r²SCAN+rVV10": 0.41, "rev-vdW-DF2": 0.56, "optB88-vdW": 0.55}]}, {"quantity": "the fastest reaction's barrier from the bound molecule, in eV", "methods_and_checks": ["Each member is the first loss from one small, full layer, of a molecule from its better-held half (or of the nearest pairs, for a disulfide). A molecule's going back as it came is left out of the losses by heat. Which sorts were searched depends on what lies near those molecules, such as a proton of the face's, so a difference between members may be their packings' doing. A lower path, or another reaction altogether, may exist. Plane-wave PAW DFT on slabs in the DFT code. Learned potentials proposed the structures, r²SCAN+rVV10 converged them, and any other method is a single point on those. Energies have no zero-point terms. The fastest of the searched reactions is taken for each member, by transition-state theory at 250 °C and 10 Pa, so its sort can change along the series. No rate can exceed the gas's collisions with a site. A star marks what is bound to the surface, and an amorphous face is one small patch, whose sites may not be typical. A product can fall back until its by-product leaves, or until a further step uses it up, which is assumed to take a second. An H atom that splits off an arriving molecule on a metal is assumed not to return. This method's transition states missed our check against measurements: r²SCAN+rVV10 put 18 of 19, mostly of small molecules on silicon and metals, lower against the gas than experiments do, and was off by 0.38 eV on average (76% of their mean size, or 3.7 decades in a rate at 250 °C), and rev-vdW-DF2 by 0.30 eV (59%). A second check judged r²SCAN+rVV10's mean errors by pass marks that we fixed beforehand. Its measurements are mostly of small molecules, and its desorptions mostly of weakly bound ones, near 200 K. The 55 free-energy barriers to desorption from metals were 22% off, mostly too high, which passes, but is no better than guessing one value for all (rev-vdW-DF2 was 30% off, mostly too low, and misses). Without Au and Ag r²SCAN+rVV10's error is 32%, which would miss. The 31 on bare oxides and graphite were 18% off, which passes (rev-vdW-DF2 was 29% off, and misses). The 20 prefactors of desorption were 1.5 decades off, mostly too high, which only just passes, but is no better than guessing one value for all. The 16 free-energy barriers to a first reaction on metals were 26% off, mostly too low, which misses (rev-vdW-DF2 was 26% off, mostly too low, and misses). The 14 free-energy barriers to a layer's decomposition on metals were 51% off, mostly too high, which misses, and is no better than guessing one value for all (rev-vdW-DF2 was 50% off, and misses). The worst was four times too high, in a perfect layer that left its fragments no free site, and 3 more layers gave no value. The 10 chances that a precursor reacts at a collision were 4.2 decades off, too high in 8, which misses, and is no better than guessing one value for all (rev-vdW-DF2 was 4.0 decades off, too high in 8, and misses). About half of those references are our estimates from the dose that saturates a face, whereas the calculation is for its best site. The 12 chances that H₂ or CH₄ reacts at a collision with a metal were 1.6 decades off, too high in 12, which passes (rev-vdW-DF2 was 1.0 decades off, too high in 10, and passes). The 43 full layers' densities were 27% off, which misses. On metals the outcome was right for 42 of 43 molecules that react on heating, and 18 of 27 that leave whole, which misses. Another 5 of its slowest cases hadn't ended. No rate was checked for a precursor of Mo, Ru or Hf, on a native oxide, or for any precursor on a layer. These are calculated steps on ideal slabs, and no forecast of whether or where a film grows, even where the methods agree. A rule that we built on such steps called 22 of 50 published cases of selective deposition rightly (44%), where always saying “no selectivity” gets 25."], "members": [{"member": "amorphous SiO₂ with 4.1 OH per nm²", "note": "C₈H₁₈O₃P* + H₂O → OctPO₃H₂ + OH*. One of its bonds parts where no saddle was located, so its saddle is that of another stage. In r²SCAN+rVV10 its products lie 1.40 eV above that top, which can matter more to its rate. The layer is crowded, in that its weakest molecule gains 0.4 eV less than a lone one in r²SCAN+rVV10. Any one molecule's loss can relieve that, so a fast loss may only thin the layer.", "r²SCAN+rVV10": 0.7, "rev-vdW-DF2": 0.63, "optB88-vdW": 0.63, "HSE06-D3(BJ)": 0.69, "ωB97M-V": 0.65}, {"member": "amorphous Si₃N₄ with 4.3 NH₂ and 4.3 NH per nm²", "note": "C₈H₁₈O₃P* + H₂O → OctPO₃H₂ + OH*. In r²SCAN+rVV10 its products lie 0.95 eV above that top, which can matter more to its rate. The layer is crowded, in that its weakest molecule gains 0.5 eV less than a lone one in r²SCAN+rVV10. Any one molecule's loss can relieve that, so a fast loss may only thin the layer.", "r²SCAN+rVV10": 1.28, "rev-vdW-DF2": 1.05, "optB88-vdW": 1.13, "HSE06-D3(BJ)": 1.25, "ωB97M-V": 1.36}, {"member": "bare Cu(111)", "note": "C₈H₁₈O₃P* + H₂O → OctPO₃H₂ + OH*. A stretch of its way has no located saddle, and a higher one may lie there. Its top has no imaginary vibration among the atoms that were moved, so it's very flat, or needs more of the face to move. In r²SCAN+rVV10 its products lie 1.33 eV above that top, which can matter more to its rate. Its cell is the wider one. The face has rearranged under the bound molecule, in that 5 of its Cu–O bonds parted. The binding includes that, and no barrier to it was searched for. The layer is crowded, in that its weakest molecule gains 0.4 eV less than a lone one in r²SCAN+rVV10. Any one molecule's loss can relieve that, so a fast loss may only thin the layer. ", "r²SCAN+rVV10": 0.69, "rev-vdW-DF2": 0.62, "optB88-vdW": 0.66}]}, {"quantity": "the fastest reaction's effective free-energy barrier G at 250 °C and 10 Pa, in eV, such that its rate for a site is (kT/h) exp(−G/kT)"}]}